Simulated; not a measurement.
{"formula": "Nb14WGe", "space_group": "Cmmm", "property": "relaxed structure and formation energy", "method": {"name": "r²SCAN", "program": "dft", "known_error": "On alloys and other crystals with few anions or none in our tests, it missed measured formation enthalpies by 0.05 eV per atom and volumes by 1.5% on average. Its competing phases and elements may have used any of our builds. Put on one zero, their energies agreed within 0.13 meV per atom in nine of ten, but about one magnetic run in fifty ended in another state."}, "notes": ["A learned potential took the relaxation's first steps, and DFT finished it. No distortion of lower symmetry was looked for, except any that an order of spins or orbitals brings, so the crystal may be unstable against one.", "The values with spin–orbit coupling rest on a further run, with no atom moved. All the others leave it out.", "The hull is built from a list of measured and predicted phases of these elements, in the same method. Most of those were relaxed by a learned potential and then loosely by DFT, which in a few left the potential's cell as it was.", "In our tests the cohesive energies of 22 transition metals missed by 0.4 eV per atom on average, and a compound carries its elements' errors in proportion.", "The states at the Fermi level are averaged over about 0.1 eV.", "A label such as Nb1 counts that element's sites, in the structure's order.", "The formation energy is relative to bcc Nb, bcc W and diamond Ge.", "Our list of phases has no other structure of this formula, so none was compared."], "structure": {"cell": {"a": 6.621, "b": 9.143, "c": 9.329}, "sites": [["Nb", "2a", 0, 0, 0], ["Nb", "2b", 0.5, 0, 0], ["Nb", "4e", 0.25, 0.25, 0], ["Nb", "4f", 0.25, 0.25, 0.5], ["Nb", "8n", 0, 0.2464, 0.2549], ["Nb", "8o", 0.2579, 0, 0.2558], ["W", "2c", 0.5, 0, 0.5], ["Ge", "2d", 0, 0, 0.5]], "relaxed_in": "r²SCAN", "before_relaxation": {"source": "a calculated one from the Alexandria database", "space_group": "Cmmm", "cell": {"a": 6.665, "b": 9.224, "c": 9.354}, "sites": [["Nb", "2a", 0, 0, 0], ["Nb", "2b", 0.5, 0, 0], ["Nb", "4e", 0.25, 0.25, 0], ["Nb", "4f", 0.25, 0.25, 0.5], ["Nb", "8n", 0, 0.2466, 0.2544], ["Nb", "8o", 0.258, 0, 0.2557], ["W", "2c", 0.5, 0, 0.5], ["Ge", "2d", 0, 0, 0.5]]}}, "values": {"formation_energy_eV_per_atom": -0.063, "energy_above_hull_meV_per_atom": 40, "cohesive_energy_eV_per_atom": 6.43, "band_gap_eV": 0.0, "states_at_fermi_level_per_eV_per_atom": 1.01, "unenhanced_sommerfeld_coefficient_mJ_per_K2_per_mol_of_atoms": 2.38, "density_g_per_cm3": 9.16, "volume_Å3_per_atom": 17.65, "magnetic_order": "none", "formation_energy_with_spin_orbit_eV_per_atom": -0.061, "band_gap_with_spin_orbit_eV": 0.0, "states_at_fermi_level_with_spin_orbit_per_eV_per_atom": 1.02, "dimensions_of_bonding": 3, "is_polar": false, "nearest_neighbours_Å": {"Nb–W": 2.79, "Nb–Ge": 2.82, "Nb–Nb": 2.82}, "neighbours": {"Nb1": "14 Nb at 2.82 to 3.31 Å", "Nb2 and Nb3": "14 Nb (8 at 2.82 to 2.90 and 6 at 3.30 to 3.32 Å)", "Nb4": "2 W at 2.82 Å, 2 Ge at 2.82 Å and 10 Nb (4 at 2.82, 4 at 3.23 and 2 at 3.31 Å)", "Nb5": "12 Nb (8 at 2.82 to 2.90 and 4 at 3.28 to 3.32 Å), 1 Ge at 3.21 Å and 1 W at 3.26 Å", "Nb6": "1 W at 2.79 Å, 12 Nb at 2.82 to 3.42 Å and 1 Ge at 2.85 Å", "W": "12 Nb (4 at 2.79, 4 at 2.82 and 4 at 3.26 Å) and 2 Ge at 3.31 Å", "Ge": "12 Nb (4 at 2.82, 4 at 2.85 and 4 at 3.21 Å) and 2 W at 3.31 Å"}, "lowest_mixture_of_other_formulas": [{"formula": "Nb", "share_of_atoms": 0.688}, {"formula": "Nb2Ge", "space_group": "Pnma", "share_of_atoms": 0.188, "formation_energy_eV_per_atom": -0.511, "structure_is_from": "Alexandria"}, {"formula": "NbW", "space_group": "Fd-3m", "share_of_atoms": 0.125, "formation_energy_eV_per_atom": -0.058, "structure_is_from": "OQMD"}], "energy_above_that_mixture_meV_per_atom": 40}, "notes_on_the_results": {"notes": ["No lower state came from starting with parallel or opposed spins."]}, "run_times": {"relaxation_and_ground_state": ["The learned potential PET-MAD, first guess at the structure, which DFT may not use (16 atoms): 15 s on 4 vCPUs (AMD EPYC).", "r²SCAN single point, 2 runs (16 atoms): 21 s (144 k-points, light settings) and 31 s (32 k-points, spin-polarised) on 4 vCPUs (Intel Xeon).", "r²SCAN single point, 12 runs (16 atoms): from 7 s to 57 s (both of those: 144 k-points, spin-polarised, light settings) on 16 vCPUs, summing to 3.6 min.", "r²SCAN relaxation, 2 runs (16 atoms): 22 s (768 k-points, 4 steps) and 24 s (144 k-points, 5 steps) on 16 vCPUs.", "r²SCAN single point with band energies (16 atoms, 144 k-points, bands at 140 k-points): 25 s on 16 vCPUs (Intel Xeon).", "r²SCAN single point with density of states (16 atoms, 108 k-points, 864-point k-mesh for the density of states): 28 s on 16 vCPUs (Intel Xeon).", "r²SCAN+SOC single point with density of states (16 atoms, 108 k-points, 864-point k-mesh for the density of states): 1.7 min on 16 vCPUs (Intel Xeon).", "Together these used 1.9 vCPU-hours."]}}